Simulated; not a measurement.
{"formula": "Li2ZnSnSe4", "space_group": "Pc", "property": "point defect", "of": {"defect": "Cr on Sn's site"}, "method": {"name": "DD-RSH-CAM supercell at one k-point, with the atoms held where r²SCAN left them after a search in PBEsol, and corrected for its size", "program": "Our DFT code for the hybrid's energies, with VASP 6.6.1 for the search and the defect's orbitals, our DFT code for the band gap and the permittivities, and pydefect 0.10.1 for the correction", "known_error": "Only four levels of V to Ni in semiconductors were checked, which were 0.5 eV from measured ones on average and up to 1.2. Those checks against measurement, and any on this hybrid's levels in the notes, took its energies from VASP, and weren't repeated with our DFT code's, which are used here."}, "notes": ["Charges from +2 to −2 were calculated, in a supercell of 48 atoms whose images lie 9.8 Å apart. There, at one mean-value k-point, away from Γ, VASP relaxed 26 defect structures with PBEsol, and then, with r²SCAN, the best at each charge that the defect held. A relaxation stops, often at its first step in the second functional, once it is predicted to gain under 4 meV more in the first or 8 meV in the second, and that gain is counted. One that runs out of steps may have up to 50 meV left. The size correction (after Kumagai and Oba) uses a static permittivity of 7.5 to 8.3 by axis.", "Where Cr has a partly filled d or f shell, its levels are less sure, since its structures and spins come from semilocal functionals, and a hybrid too can misplace such a shell.", "Only the nearest neighbours are listed, so longer bonds may be left out.", "The remaining notes are on the crystal's structure and ground state.", "The gap in r²SCAN is typically 20 to 30% too narrow, by our tests."], "caution": "Some of these results are doubtful; see the notes after them.", "structure": {"cell": {"a": 6.732, "b": 7.068, "c": 10.738, "beta": 128.78}, "sites": [["Li", "2a", 0, 0.1598, 0], ["Li", "2a", 0.2534, 0.335, 0.755], ["Zn", "2a", 0.7475, 0.3249, 0.2509], ["Sn", "2a", 0.4995, 0.1729, 0.5028], ["Se", "2a", 0.1166, 0.1822, 0.4982], ["Se", "2a", 0.382, 0.3277, 0.2515], ["Se", "2a", 0.6275, 0.1673, 0.0086], ["Se", "2a", 0.8689, 0.3455, 0.7507]], "relaxed_in": "r²SCAN", "starting_structure": "a measured one from the Crystallography Open Database"}, "values": {"host_band_gap_eV": 3.26, "stable_charges": [0, -1, -2], "transition_levels": [{"charges": "0/-1", "above_valence_band_eV": 1.07, "below_conduction_band_eV": 2.19}, {"charges": "-1/-2", "above_valence_band_eV": 2.38, "below_conduction_band_eV": 0.88}]}, "ground_state": {"method": "r²SCAN", "program": "our DFT code", "energy_above_hull_meV_per_atom": 0, "magnetic_order": "none"}, "notes_on_the_results": {"notes": ["VASP then ran DD-RSH-CAM on five of the defect's structures and on the perfect cell, with the atoms held. Those are the states that were stable in r²SCAN or might become so, with any other spin that lay lowest in PBEsol but that neither of the two could hold, and the hybrid hasn't tested any other charge. The valence-band top is the perfect cell's highest level, moved by r²SCAN's step from its k-point to the true top, and the gap of 3.3 eV is DD-RSH-CAM's by our DFT code. These values leave out spin–orbit coupling, which narrows the ground state's gap by 0.10 eV. DD-RSH-CAM's share of exact exchange falls from 100% at short range to 19% at long range, which is the inverse of the crystal's electronic permittivity, and is half way between at 0.4 Å. Our DFT code then ran each of VASP's DD-RSH-CAM supercells again, with its own PAW files, starting from VASP's spins, and sought no other spin. The hybrid's energies and forces, the potentials for its size corrections and the perfect cell's levels are all our DFT code's. VASP's runs give only the shapes and heights of the defect's orbitals, which decide whether a state counts, and the atoms' shares of the spin.", "As the Fermi level rises through the gap, the defect's charge goes from 0 to −1, then −2. (0/−1) lies 1.07 eV above the valence-band top and 2.19 eV below the conduction-band bottom. (−1/−2) lies 2.38 eV above the valence-band top and 0.88 eV below the conduction-band bottom. No positive state was found to be stable in the gap (though the crossing (+1/0) lies only 0.03 eV inside the valence band).", "Counting from the valence-band top, the study from r²SCAN's energies, in HSE06's gap of 2.6 eV, has (+1/0) at 0.28 eV; (0/−1) at 1.69 eV. That puts (+1/0) 2.29 eV and (0/−1) 0.89 eV below HSE06's conduction-band bottom.", "At a charge of 0, with two unpaired electrons and 77% of the atoms' spin on one Cr, it has 4 Se at 2.35 Å, where Sn had 4 Se at 2.54 Å. At a charge of −1, with three unpaired electrons and 91% of the atoms' spin on one Cr, it has 4 Se at 2.43 Å, where Sn had 4 Se at 2.54 Å. At a charge of −2, with four unpaired electrons and 98% of the atoms' spin on one Cr, it has 4 Se at 2.50 to 2.54 Å, where Sn had 4 Se at 2.54 Å.", "At a charge of +1, DD-RSH-CAM leaves a force of 1.1 eV/Å, net of any in the perfect cell, on an atom of a localised state that misses being stable by 0.03 eV, so that state might gain up to some tenths of an eV by relaxing."]}, "run_times": {"this_property": ["Our DFT code, r²SCAN DFPT permittivity and Born charges with their ground state (16 atoms, 36 k-points, further k-points of its own for the field's response): 67 s on 16 vCPUs (AMD EPYC).", "Our DFT code, RPA@r²SCAN dielectric matrix at one q-point with its ground state (16 atoms, 2 k-points, 1,662 empty bands, 150 eV screening cutoff): 57 s on 16 vCPUs (AMD EPYC).", "Our DFT code, DD-RSH-CAM single point (16 atoms, 36 k-points): 3.2 min on 16 vCPUs (AMD EPYC).", "Our DFT code, DD-RSH-CAM's screened stand-in single point with band energies (16 atoms, 36 k-points, bands at 3 k-points): 9.3 min on 16 vCPUs (Intel Xeon).", "Our DFT code, r²SCAN single point (16 atoms, 36 k-points): 26 s on 4 vCPUs (Intel Xeon).", "Our DFT code, HSE06 single point with band energies (16 atoms, 36 k-points, bands at 3 k-points): 4.6 min on 16 vCPUs (Intel Xeon).", "Our DFT code, r²SCAN single point with band energies (16 atoms, 54 k-points, bands at 4 k-points): 28 s on 4 vCPUs (Intel Xeon).", "Our DFT code, r²SCAN DFPT Γ-point phonons, permittivity and Born charges with their ground state (16 atoms, 36 k-points, further k-points of its own for the field's response): 2.0 min on 16 vCPUs (AMD EPYC).", "pydefect, finite-size charge corrections, 32 runs: 2 to 4 s each on 4 vCPUs, summing to 74 s.", "Our DFT code, DD-RSH-CAM single point of a supercell, 6 runs (48 atoms, 1 k-point): from 2.2 min to 14 min (spin-polarised) on 4 vCPUs (Intel Xeon), summing to 48 min.", "Its runs, timed or not, include those on the perfect crystal, and the semilocal search for the defect's structures."]}}